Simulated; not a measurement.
{"formula": "Na8Ga2O7", "space_group": "P2_1/c", "property": "point defect", "of": {"defect": "interstitial Ga"}, "method": {"name": "HSE06 supercell at one k-point, with the atoms held where r²SCAN left them after a search in PBEsol, and corrected for its size", "program": "VASP 6.6.1, with our DFT code for the band gap and the permittivities, and pydefect 0.10.1 for the correction"}, "notes": ["Charges from +3 to +1 were calculated, in a supercell of 68 atoms whose images lie 8.6 Å apart. There, at one mean-value k-point, away from Γ, VASP relaxed eight defect structures with PBEsol, and then, with r²SCAN, the best at each charge that the defect held. A relaxation stops, often at its first step in the second functional, once it is predicted to gain under 4 meV more in the first or 8 meV in the second, and that gain is counted. One that runs out of steps may have up to 50 meV left. The size correction (after Kumagai and Oba) uses a static permittivity of 7.4 to 9.9 by axis.", "The remaining notes are on the crystal's structure and ground state.", "The gap in r²SCAN is typically 20 to 30% too narrow, by our tests."], "caution": "Some of these results are doubtful; see the notes after them.", "structure": {"cell": {"a": 8.611, "b": 10.914, "c": 9.969, "beta": 107.69}, "sites": [["Na", "4e", -0.0002, 0.2321, 0.1277], ["Na", "4e", 0.0687, 0.0281, 0.6434], ["Na", "4e", 0.1596, 0.5039, 0.4828], ["Na", "4e", 0.2132, 0.2502, 0.9294], ["Na", "4e", 0.2435, 0.5539, 0.7904], ["Na", "4e", 0.3824, 0.026, 0.5781], ["Na", "4e", 0.3946, 0.7402, 0.4679], ["Na", "4e", 0.4139, 0.0381, 0.8566], ["Ga", "4e", 0.1927, 0.7158, 0.154], ["Ga", "4e", 0.4068, 0.2026, 0.226], ["O", "4e", 0.0446, 0.6526, 0.6073], ["O", "4e", 0.1729, 0.616, 0.9976], ["O", "4e", 0.1784, 0.6184, 0.3013], ["O", "4e", 0.2503, 0.1757, 0.6834], ["O", "4e", 0.3979, 0.1115, 0.379], ["O", "4e", 0.394, 0.1106, 0.0675], ["O", "4e", 0.3971, 0.7021, 0.7175]], "relaxed_in": "r²SCAN", "starting_structure": "a measured one from the Crystallography Open Database"}, "values": {"host_band_gap_eV": 3.98, "stable_charges": [3, 1, 0], "further_charges_may_be_stable": true, "transition_levels": [{"charges": "+3/+1", "above_valence_band_eV": 2.7, "below_conduction_band_eV": 1.28}, {"charges": "+1/0", "above_valence_band_eV": 3.9, "below_conduction_band_eV": 0.07, "kind": "shallow donor"}]}, "ground_state": {"method": "r²SCAN", "program": "our DFT code", "energy_above_hull_meV_per_atom": 0, "magnetic_order": "none"}, "notes_on_the_results": {"notes": ["VASP then ran HSE06 on three of the defect's structures and on the perfect cell, with the atoms held. Those are the states that were stable in r²SCAN or might become so, and the hybrid hasn't tested any other charge. The valence-band top is the perfect cell's highest level, moved by r²SCAN's step from its k-point to the true top, and the gap of 4.0 eV is HSE06's by our DFT code.", "As the Fermi level rises through the gap, the defect's charge goes from +3 to +1, then 0. (+3/+1) lies 2.70 eV above the valence-band top and 1.28 eV below the conduction-band bottom. It takes more than one electron at once (negative U), and there the charge +2 lies 0.64 eV higher. (+1/0) is shallow: no supercell had that charge, and a hydrogen-like model with a calculated band mass of 0.39 free-electron masses binds it by roughly 0.075 eV. No negative state was found to be stable in the gap.", "Counting from the valence-band top, the study from r²SCAN's energies, in the same gap, has (+3/+2) at 2.55 eV; (+2/+1) at 2.58 eV; (+1/0) shallow, about 0.075 eV from the conduction-band bottom by a hydrogen-like model. That study's energy at a charge of +2 isn't plain r²SCAN's, whose self-interaction tends to spread a carrier. The trapped electron's energy is taken from its orbital, as calculated in the same structure without that carrier. Not all of that study's levels are settled.", "At a charge of +3, it has 4 O at 1.88 to 1.91 Å, and one Na atom has moved 2.1 Å away from it. At a charge of +1, it has 3 O at 2.03 to 2.27 Å, and one Na atom has moved 2.1 Å away from it.", "With self-interaction taken out, the study in r²SCAN traps an electron 1.43 eV from the conduction-band bottom, at a charge of +2. Methods can differ by half an eV or more on such a carrier, even on one structure.", "No run was made at a charge of 0, so a deeper state there isn't ruled out. No run was made at a negative charge, since the search stops where PBEsol shows no level of the defect's own for more electrons, so such a state isn't ruled out.", "Only its likeliest places were calculated, so a lower one may have been missed. At a charge of +3 and +1 it has pushed one Na so far that it may have taken that atom's site, and left that atom as the interstitial. The two may then cost less apart. Only the nearest neighbours are listed, so longer bonds may be left out.", "A shallow level's depth isn't the hybrid's own, since the model takes its mass and permittivity from the study in r²SCAN. HSE06 often makes so wide a gap too narrow, by a few tenths of an eV or, in the widest, by over 2 eV, so levels may lie further from one edge or both than is given, and one just inside the true gap may be missed."], "on_the_method": {"known_error": "This sort of defect wasn't checked systematically, but donors' levels deeper than 0.1 eV were 0.3 eV from measured ones on average, and anion vacancies' 0.5 eV."}}, "run_times": {"this_property": ["Our DFT code, r²SCAN single point (68 atoms, 12 k-points): 8 s on 16 vCPUs (AMD EPYC).", "Our DFT code, HSE06 single point with band energies (68 atoms, 12 k-points, bands at 1 k-point): 4.1 min on 32 vCPUs (AMD EPYC).", "Our DFT code, r²SCAN single point with band energies (68 atoms, 24 k-points, bands at 4 k-points): 17 s on 16 vCPUs (AMD EPYC).", "Our DFT code, r²SCAN DFPT Γ-point phonons, permittivity and Born charges with their ground state (68 atoms, 12 k-points, further k-points of its own for the field's response): 6.3 min on 16 vCPUs (AMD EPYC).", "pydefect, finite-size charge corrections, 20 runs: 1 to 5 s each on 4 vCPUs (AMD EPYC), summing to 47 s.", "Its runs, timed or not, include those on the perfect crystal, and the semilocal search for the defect's structures."]}}